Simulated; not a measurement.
{"formula": "LiBa2PaS5", "space_group": "Cmc2_1", "property": "Bader charges", "method": {"name": "r²SCAN+rVV10, with Bader's analysis of the density", "program": "our DFT code", "known_error": "In our tests on over 100 crystals, our DFT code's and VASP's mean charges of an element differed by 0.01 e in the median, and by about 0.3 e at most, in perchlorates, where our DFT code's match a calculation with all the electrons."}, "notes": ["Sites are numbered by element in the order of the structure's list, and are given only where an element's atoms differ by 0.05 e or more.", "A Bader charge is not an oxidation state: in a salt it's usually smaller, and in an alloy it also counts how the atoms share the space.", "Our own script averages the atoms' charges, and gives any maximum of the density on a bond between two like atoms of a non-metal or metalloid to those atoms.", "The values leave out spin–orbit coupling.", "The remaining notes are on the crystal's structure and ground state.", "Few compounds of Pa have been made, so a missing competing phase is likelier than usual.", "The gap in r²SCAN+rVV10 is typically 20 to 30% too narrow, by our tests.", "With spin–orbit coupling a gap in r²SCAN+rVV10 is usually too narrow, so it needn't be nearer the real one than the gap without."], "values": {"mean_charges_e": {"Li": 0.88, "Ba": 1.48, "Pa": 2.32, "S": -1.23}, "charges_of_unlike_sites_e": {"S1": -1.42, "S2": -1.2, "S3": -1.2, "S4": -1.16, "S5": -1.18}, "mean_basin_volumes_Å3": {"Li": 3.7, "Ba": 26.6, "Pa": 19.0, "S": 32.0}}, "structure": {"cell": {"a": 4.185, "b": 17.739, "c": 12.695}, "sites": [["Li", "4a", 0, 0.053, 0], ["Ba", "4a", 0, 0.3795, 0.135], ["Ba", "4a", 0, 0.3969, 0.7593], ["Pa", "4a", 0, 0.2943, 0.4321], ["S", "4a", 0, -0.0006, 0.1676], ["S", "4a", 0, 0.1489, 0.4437], ["S", "4a", 0, 0.1953, 0.0686], ["S", "4a", 0, 0.2151, 0.7954], ["S", "4a", 0, 0.4353, 0.4038]], "relaxed_in": "r²SCAN+rVV10", "starting_structure": "a calculated one from the Alexandria database"}, "ground_state": {"method": "r²SCAN+rVV10", "program": "our DFT code", "energy_above_hull_meV_per_atom": 18, "magnetic_order": "none"}, "run_times": {"this_property": ["Our DFT code, r²SCAN+rVV10 single point with Bader charges (18 atoms, 120 k-points): 33 s on 16 vCPUs (Intel Xeon)."]}}